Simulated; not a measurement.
{"material": "HfO2 with uncompensated vacancies on 3.12% of the O sites, stress-free", "series": ["HfO2 with n uncompensated anion vacancies, in a cell of 32 formula units, stress-free: the number n changes", "Fluorite oxides with 2 uncompensated anion vacancies, in a cell of 32 formula units, stress-free: the host changes"], "method": "Plane-wave PAW DFT in our DFT code, with static nuclei, in a neutral periodic cell of 32 formula units, Hf32O62. Structures were searched with the learned potential PET-MAD, which also proposed the steps, and relaxed on r²SCAN+rVV10's forces at the k-point (¼, ¼, ¼). Values in r²SCAN, PBEsol and LDA are each relaxed again in that functional, on its own lattice, and HSE06's are single points on the r²SCAN+rVV10 structures. Energies, gaps and charges are taken on four k-points that include Γ, after a search for lower electronic states, which also tries spin in the main method, and in the others if the gap is narrow. A gap is between the last filled and the first empty level there, a defect's included. The smooth cutoff is centred at 570 eV, or 510 eV in HSE06. The cell's edges are free and its angles held. The polar phase's long axis is a, its polar and spacer layers alternate along b, and its polar axis is c. Space groups are those of the pure oxides. The starting state was tested for a plateau by relaxing its atoms further, towards 0.001 eV/Å, and then its cell if they moved, and any fall of over 0.5 meV per formula unit was kept. The reversed states and any minimum on a route weren't tested so. Coordinations are Hoppe's effective ones, with their weighted bond lengths. The dopants' and vacancies' sites aren't searched again in the reversed state, so it can differ in energy. Uniform reversal is a climbing elastic band on which the rows of anions along c are held in step, as is the ions' net shift along a and b. The atoms are otherwise free. A barrier is its top over the starting state. That top wasn't tested for a second unstable direction, so a lower way may lie beside it. The polarisation is half the charge that a reversal moves along c, by Berry phases. Those phases, and the images' and the reversed state's energies, are at (¼, ¼, ¼). The steepest slope is the field along c at which the band's own path would run downhill throughout. Nothing is relaxed in a field, so it only estimates the intrinsic coercive field. Real films switch by nuclei and moving walls, at lower fields. The free path holds no atoms, and its barrier depends on the cell's size. It was searched with PET-MAD, on which its way between the saddles rests. The other methods have only the saddle that is highest in the main one. PET-MAD would relax an uncompensated vacancy as a charged one, so it searched with those filled, and DFT refined the summits with them empty. So a path that begins at such a vacancy wasn't looked for.", "known_errors": ["The checks against measurements give mean differences, for r²SCAN+rVV10 unless another method is named. Our marks were set beforehand. A value's is in brackets, and changes between compositions or stresses have to be within 50% of their size, with 80% going the right way.", "The polarisation by the tetragonal route, against spontaneous ones inferred from Y-doped HfO2 films: 12% off on 3 values (mark 20%). This met our marks.", "That polarisation, against √3 times the remanent one of (111) HfO2 films with Ce, Y or Zr: 2.1 times as large on 5 values (mark 20%); the changes are 46% off; 2 of 2 go the right way. This missed our marks. A remanent value counts only the part of a film that is polar and switches.", "The steepest slope of a uniform reversal's energy against its polarisation, on the route where it's least, against the coercive fields along c of (111) HfO2 films with Ce, Y or Zr: 7.7 times as large on 5 values (mark 50%). This missed our marks. Films switch by nuclei and moving walls.", "Barriers have no measured values. Other dopants weren't checked, nor the effects of vacancies or strain.", "VASP's r²SCAN+rVV10 differs by 4% on 22 barriers (of 74 meV per formula unit on average).", "In undoped crystals, on 24 barriers (of 106 meV per formula unit on average), the differences from the RPA are 5% for r²SCAN+rVV10, 7% for r²SCAN, 5% for PBEsol, 9% for LDA and 12% for HSE06.", "The free path is searched twice, the second time harder, and the lower sound one is kept. ", "Our DFT code warns that the Berry phases' mesh is coarse, but 2×2×4 k-points changed 15 polarisations by 0.3% at most.", "Another quasi-random arrangement of the dopants changed 48 uniform barriers by 11% on average, and 37 meV per formula unit at most."], "starting_state": {"r²SCAN+rVV10": {"a_b_c_A": [5.23, 5.015, 5.025], "volume_per_cation_site_A3": 32.95, "by_element": {"Hf": {"coordination": 6.6, "bond_A": 2.129, "bader_charge_e": 2.65}, "O": {"coordination": 3.4, "bond_A": 2.128, "bader_charge_e": -1.37}}, "mean_anion_shifts_from_fluorite_A": {"tetragonal_along_a": 0.36, "polar_along_c": 0.302, "antipolar_along_c": 0.3}}, "gap_eV": {"r²SCAN+rVV10": 1.6, "HSE06": 2.17}}, "uniform_reversal": {"by the tetragonal structure": {"motion": "The threefold oxygens go back through their fluorite sites, and the same layers end polar.", "barrier_meV_per_formula_unit": {"r²SCAN+rVV10": 80.4, "r²SCAN": 79.1, "PBEsol": 76.1, "LDA": 75.4, "HSE06": 74.2}, "polarisation_uC_per_cm2": {"r²SCAN+rVV10": 55.3, "r²SCAN": 53.2, "PBEsol": 55.8, "LDA": 58.3}, "steepest_slope_as_a_field_there_and_back_MV_per_cm": {"r²SCAN+rVV10": [19.0, 19.0], "r²SCAN": [18.7, 18.6], "PBEsol": [17.9, 17.9], "LDA": [19.0, 19.0]}, "reversed_state's_energy_meV_per_formula_unit": {"r²SCAN+rVV10": 0.0, "r²SCAN": 0.0, "PBEsol": 0.0, "LDA": 0.0}, "r²SCAN+rVV10": {"tetragonal_minimum": "yes", "anions'_mean_travel_against_the_cations_A": 0.603, "effective_charge_of_an_anion_over_that_travel_e": -1.94, "images": {"charge_switched_uC_per_cm2": [0.0, 7.1, 14.7, 23.6, 34.5, 43.2, 55.5, 67.4, 76.0, 87.0, 96.0, 103.4, 110.5], "energy_meV_per_formula_unit": [0.0, 9.8, 36.8, 67.5, 80.5, 77.0, 73.6, 76.9, 80.4, 67.2, 36.1, 9.8, 0.0], "largest_force_left_eV_per_A": 0.06}}, "top": {"r²SCAN+rVV10": {"a_b_c_A": [5.192, 5.043, 5.047], "volume_per_cation_site_A3": 33.04, "by_element": {"Hf": {"coordination": 6.2, "bond_A": 2.125, "bader_charge_e": 2.66}, "O": {"coordination": 3.2, "bond_A": 2.125, "bader_charge_e": -1.37}}, "mean_anion_shifts_from_fluorite_A": {"tetragonal_along_a": 0.291, "polar_along_c": 0.103, "antipolar_along_c": 0.066}}, "gap_eV": {"r²SCAN+rVV10": 1.7, "HSE06": 2.3}}}, "with the layers changing roles": {"motion": "The spacer layers turn polar as the polar ones turn into spacers. Halfway is the Pbcn structure, or the tetragonal one where the antipolar shift vanishes.", "barrier_meV_per_formula_unit": {"r²SCAN+rVV10": 113.8, "r²SCAN": 86.2, "PBEsol": 111.4, "HSE06": 69.0}, "HSE06_along_the_band": {"about": "The r²SCAN+rVV10 top is image 8, where the start is 0. HSE06 was run on each inner image whose r²SCAN+rVV10 energy over the start is positive and exceeds 80% of HSE06's at that top, and its highest counts as its top. Its own path wasn't relaxed.", "energy_by_image_meV_per_formula_unit": {"2": 37.2, "3": 59.9, "4": 56.2, "5": 45.4, "6": 42.1, "7": 56.7, "8": 67.9, "9": 69.0, "10": 45.6}}, "another_way": "In r²SCAN+rVV10 this band keeps an antipolar shift halfway, as the Pbcn structure does. A second band to the same state, begun by the tetragonal structure, has a barrier of 81.4 meV per formula unit. So this route's other values aren't for the lowest way to that state.", "polarisation_uC_per_cm2": {"r²SCAN+rVV10": 54.7, "r²SCAN": 52.6, "PBEsol": 55.3, "LDA": 57.9}, "steepest_slope_as_a_field_there_and_back_MV_per_cm": {"r²SCAN+rVV10": [19.0, 16.8], "r²SCAN": [15.5, 13.7], "PBEsol": [18.6, 16.3]}, "reversed_state's_energy_meV_per_formula_unit": {"r²SCAN+rVV10": 14.8, "r²SCAN": 14.9, "PBEsol": 13.2, "LDA": 11.9}, "no_field": "In LDA the band takes another way, or is too irregular for one.", "antipolar_shift_near_halfway_A": {"r²SCAN+rVV10": 0.35, "r²SCAN": 0.37, "PBEsol": 0.35, "LDA": 0.01}, "r²SCAN+rVV10": {"anions'_mean_travel_against_the_cations_A": 0.578, "effective_charge_of_an_anion_over_that_travel_e": -2.01, "images": {"charge_switched_uC_per_cm2": [0.0, 9.8, 21.7, 33.1, 42.8, 47.5, 55.0, 59.3, 64.8, 75.2, 87.0, 99.5, 109.4], "energy_meV_per_formula_unit": [0.0, 15.1, 58.1, 95.2, 106.2, 103.8, 103.1, 110.4, 114.0, 101.4, 65.0, 27.0, 14.8], "largest_force_left_eV_per_A": 0.08}}, "top": {"r²SCAN+rVV10": {"a_b_c_A": [5.498, 4.992, 5.115], "volume_per_cation_site_A3": 35.1, "by_element": {"Hf": {"coordination": 5.6, "bond_A": 2.083, "bader_charge_e": 2.66}, "O": {"coordination": 2.9, "bond_A": 2.083, "bader_charge_e": -1.37}}, "mean_anion_shifts_from_fluorite_A": {"tetragonal_along_a": 0.476, "polar_along_c": -0.053, "antipolar_along_c": 0.3}}, "gap_eV": {"r²SCAN+rVV10": 1.69, "HSE06": 2.29}}}, "across the cation planes": {"motion": "The threefold oxygens go on through a plane of cations, by the Pbcm structure. That moves charge the opposite way to the other two routes.", "barrier_meV_per_formula_unit": {"r²SCAN+rVV10": 146.4, "r²SCAN": 163.2, "PBEsol": 146.9, "LDA": 137.1, "HSE06": 181.4}, "polarisation_uC_per_cm2": {"r²SCAN+rVV10": 66.9, "r²SCAN": 68.3, "PBEsol": 66.5, "LDA": 66.0}, "steepest_slope_as_a_field_there_and_back_MV_per_cm": {"r²SCAN+rVV10": [16.1, 16.1], "r²SCAN": [17.2, 17.2], "PBEsol": [16.3, 16.3], "LDA": [16.0, 16.1]}, "reversed_state's_energy_meV_per_formula_unit": {"r²SCAN+rVV10": 0.0, "r²SCAN": 0.0, "PBEsol": 0.0, "LDA": 0.0}, "r²SCAN+rVV10": {"anions'_mean_travel_against_the_cations_A": 0.693, "effective_charge_of_an_anion_over_that_travel_e": -2.05, "images": {"charge_switched_uC_per_cm2": [0.0, 7.7, 18.4, 32.6, 49.1, 66.9, 84.7, 101.2, 115.4, 126.1, 133.8], "energy_meV_per_formula_unit": [0.0, 9.6, 40.5, 86.5, 128.9, 146.2, 129.0, 86.6, 40.4, 9.4, 0.0], "largest_force_left_eV_per_A": 0.05}}, "top": {"r²SCAN+rVV10": {"a_b_c_A": [5.266, 4.991, 4.856], "volume_per_cation_site_A3": 31.91, "by_element": {"Hf": {"coordination": 6.0, "bond_A": 2.117, "bader_charge_e": 2.64}, "O": {"coordination": 3.1, "bond_A": 2.106, "bader_charge_e": -1.36}}, "mean_anion_shifts_from_fluorite_A": {"tetragonal_along_a": 0.387, "polar_along_c": 0.627, "antipolar_along_c": 0.627}}, "gap_eV": {"r²SCAN+rVV10": 2.07, "HSE06": 2.64}}}}, "easiest_uniform_route": {"r²SCAN+rVV10": "by the tetragonal structure or with the layers changing roles (within 2 meV)", "note": "r²SCAN+rVV10 counts the second band with the layers changing roles. The other methods have only the first bands."}, "lowest_free_path_found": {"search": "PET-MAD relaxed 14 paths, towards 3 reversed states. The one that was kept, by its r²SCAN+rVV10 top, began as the route across the cation planes, taken by single rows of oxygen. It has 6 high summits in PET-MAD, of which r²SCAN+rVV10 refined 4. No path began from the second, lower band with the layers changing roles, which might have led to a lower one.", "barrier_meV_per_formula_unit": {"r²SCAN+rVV10": 60.3, "r²SCAN": 64.8, "PBEsol": 58.4, "LDA": 57.5, "HSE06": 70.6}, "PET-MAD": {"deepest_well_on_the_way_under_both_polar_states_meV_per_formula_unit": 12}, "r²SCAN+rVV10": {"barrier_eV_per_cell": 1.93, "barrier_over_the_lowest_uniform_one": 0.75, "rows_of_oxygen_at_the_top": {"under a fifth of the way": 0, "on their way": 4, "over four fifths of the way": 4}}, "top": {"r²SCAN+rVV10": {"a_b_c_A": [5.229, 4.99, 5.009], "volume_per_cation_site_A3": 32.68, "by_element": {"Hf": {"coordination": 6.5, "bond_A": 2.126, "bader_charge_e": 2.65}, "O": {"coordination": 3.4, "bond_A": 2.123, "bader_charge_e": -1.36}}, "mean_anion_shifts_from_fluorite_A": {"tetragonal_along_a": 0.338, "polar_along_c": 0.824, "antipolar_along_c": 0.82}}, "gap_eV": {"r²SCAN+rVV10": 1.68, "HSE06": 2.25}}}, "changes": {"from": "HfO2, stress-free", "the barrier to uniform reversal by the tetragonal structure, in meV per formula unit": {"r²SCAN+rVV10": -5.2, "r²SCAN": -5.5, "PBEsol": -3.7, "LDA": -3.5, "HSE06": -6.0, "methods_agree_on_the_sign": "yes"}, "the barrier to uniform reversal with the layers changing roles, in meV per formula unit": {"r²SCAN+rVV10": 21.0, "r²SCAN": 20.7, "PBEsol": 21.1, "HSE06": 17.0, "methods_agree_on_the_sign": "yes among these, but there is no value in LDA"}, "the barrier to uniform reversal across the cation planes, in meV per formula unit": {"r²SCAN+rVV10": -21.3, "r²SCAN": -18.8, "PBEsol": -23.6, "LDA": -29.1, "HSE06": -18.7, "methods_agree_on_the_sign": "yes"}, "the barrier on the lowest free path found, in meV per formula unit": {"r²SCAN+rVV10": -0.6, "r²SCAN": -0.6, "PBEsol": -1.6, "LDA": -2.2, "HSE06": -0.7, "methods_agree_on_the_sign": "too close to tell"}, "the polarisation that reverses by the tetragonal structure, in μC/cm²": {"r²SCAN+rVV10": 1.4, "r²SCAN": 1.0, "PBEsol": 1.4, "LDA": 1.4, "methods_agree_on_the_sign": "yes"}, "the polarisation that reverses across the cation planes, in μC/cm²": {"r²SCAN+rVV10": -1.3, "r²SCAN": -1.0, "PBEsol": -1.2, "LDA": -1.4, "methods_agree_on_the_sign": "yes"}}, "r²SCAN+rVV10_structure_at_the_top_by_the_tetragonal_structure": {"cell_A": [[10.385, 0.0, 0.0], [0.0, 10.086, 0.0], [0.0, 0.0, 10.094]], "fractional_positions": {"Hf": "0.0033 0.9998 0.0119; 0.0063 0.0015 0.5129; 0.9941 0.2517 0.2667; 0.9958 0.2505 0.7625; 0.0063 0.5026 0.0101; 0.0064 0.5049 0.5142; 0.9948 0.7471 0.2639; 0.9957 0.7483 0.7617; 0.2399 0.0056 0.2586; 0.2463 0.0013 0.7633; 0.2478 0.2476 0.0169; 0.2590 0.2475 0.5098; 0.2466 0.5021 0.2631; 0.2480 0.5022 0.7622; 0.2568 0.7497 0.0115; 0.2596 0.7474 0.5125; 0.4957 0.0064 0.0203; 0.5074 0.0034 0.5109; 0.4907 0.2407 0.2558; 0.4950 0.2477 0.7662; 0.5037 0.4995 0.0148; 0.5063 0.5003 0.5124; 0.4986 0.7496 0.2626; 0.4980 0.7500 0.7653; 0.7480 0.0023 0.2626; 0.7441 0.9998 0.7633; 0.7558 0.2467 0.0136; 0.7551 0.2484 0.5148; 0.7450 0.5028 0.2646; 0.7431 0.5005 0.7646; 0.7540 0.7473 0.0113; 0.7535 0.7492 0.5135", "O": "0.1035 0.1285 0.3843; 0.1498 0.1342 0.6415; 0.0991 0.1384 0.9003; 0.0953 0.3753 0.1462; 0.1574 0.3826 0.4008; 0.0924 0.3879 0.6539; 0.1557 0.3896 0.9018; 0.1487 0.6317 0.1420; 0.1044 0.6309 0.3907; 0.1489 0.6339 0.6420; 0.1029 0.6365 0.8933; 0.0916 0.8914 0.1592; 0.1593 0.8852 0.4087; 0.0919 0.8899 0.6590; 0.1566 0.8888 0.9069; 0.3545 0.1157 0.3847; 0.3986 0.1171 0.6418; 0.3487 0.1176 0.8990; 0.3434 0.3624 0.1547; 0.4105 0.3601 0.4049; 0.3420 0.3637 0.6525; 0.4042 0.3670 0.9023; 0.3975 0.6218 0.1413; 0.3536 0.6136 0.3917; 0.4007 0.6183 0.6422; 0.3523 0.6200 0.8918; 0.3458 0.8760 0.1501; 0.4121 0.8588 0.4088; 0.3422 0.8633 0.6574; 0.4062 0.8659 0.9041; 0.6441 0.1311 0.1417; 0.6033 0.1354 0.3911; 0.6483 0.1303 0.6416; 0.5989 0.1261 0.8919; 0.5908 0.3864 0.1590; 0.6634 0.3937 0.4134; 0.5911 0.3847 0.6579; 0.6551 0.3804 0.9057; 0.6483 0.6320 0.1416; 0.6026 0.6343 0.3916; 0.6499 0.6307 0.6417; 0.6016 0.6255 0.8912; 0.5942 0.8852 0.1507; 0.6590 0.8872 0.4007; 0.5940 0.8826 0.6480; 0.6549 0.8754 0.8952; 0.9038 0.1192 0.1425; 0.8527 0.1209 0.3914; 0.8999 0.1192 0.6417; 0.8497 0.1150 0.8930; 0.8403 0.3623 0.1579; 0.9088 0.3673 0.4073; 0.8421 0.3633 0.6581; 0.9061 0.3624 0.9071; 0.8995 0.6162 0.1426; 0.8537 0.6222 0.3908; 0.8979 0.6186 0.6416; 0.8527 0.6153 0.8925; 0.8432 0.8650 0.1512; 0.9074 0.8681 0.4012; 0.8441 0.8661 0.6515; 0.9058 0.8625 0.9025"}}, "notes_on_the_results": {"doubts": ["In LDA the band with the layers changing roles settled on another way than in r²SCAN+rVV10, so its top (76.1 meV per formula unit) isn't counted as this route's barrier."]}, "run_times": ["tighter r²SCAN+rVV10 relaxations of the phases in our DFT code, 5 runs (94 atoms): 84 to 232 s each on 8 vCPUs (AMD EPYC, Intel Xeon).", "one route's r²SCAN+rVV10 relaxations and elastic bands in our DFT code, with starts and steps from PET-MAD, 3 runs (94 atoms): 1,564 to 2,497 s each on 4 vCPUs (AMD EPYC).", "a search for paths with PET-MAD, and its r²SCAN+rVV10 saddles in our DFT code (94 atoms): 1,819 s on 8 vCPUs (AMD EPYC).", "a search for paths with PET-MAD, and its r²SCAN+rVV10 saddles in our DFT code (94 atoms): 1,527 s on 16 vCPUs (AMD EPYC).", "r²SCAN+rVV10 single points in our DFT code, with a search for lower electronic states and Bader charges (94 atoms): 2,589 s on 8 vCPUs (AMD EPYC).", "the phases, bands and saddle relaxed again in r²SCAN, in our DFT code, with steps from PET-MAD (94 atoms): 3,522 s on 4 vCPUs (AMD EPYC).", "tighter r²SCAN relaxations of the phases in our DFT code (94 atoms): 764 s on 8 vCPUs (Intel Xeon).", "r²SCAN single points in our DFT code, with a search for lower electronic states (94 atoms): 614 s on 8 vCPUs (AMD EPYC).", "the phases, bands and saddle relaxed again in PBEsol, in our DFT code, with steps from PET-MAD (94 atoms): 1,998 s on 4 vCPUs (AMD EPYC).", "tighter PBEsol relaxations of the phases in our DFT code (94 atoms): 452 s on 8 vCPUs (Intel Xeon).", "PBEsol single points in our DFT code, with a search for lower electronic states (94 atoms): 158 s on 8 vCPUs (AMD EPYC).", "the phases, bands and saddle relaxed again in LDA, in our DFT code, with steps from PET-MAD (94 atoms): 2,521 s on 8 vCPUs (AMD EPYC).", "tighter LDA relaxations of the phases in our DFT code (94 atoms): 393 s on 8 vCPUs (Intel Xeon).", "LDA single points in our DFT code, with a search for lower electronic states (94 atoms): 86 s on 16 vCPUs (AMD EPYC).", "HSE06 single points in our DFT code, with a search for lower electronic states (94 atoms): 173 s on one H200.", "r²SCAN+rVV10 single points in our DFT code, with a search for lower electronic states and Berry phases (94 atoms): 1,658 s on 8 vCPUs (AMD EPYC).", "r²SCAN single points in our DFT code, with a search for lower electronic states and Berry phases (94 atoms): 1,502 s on 8 vCPUs (AMD EPYC).", "PBEsol single points in our DFT code, with a search for lower electronic states and Berry phases (94 atoms): 452 s on 8 vCPUs (AMD EPYC).", "LDA single points in our DFT code, with a search for lower electronic states and Berry phases (94 atoms): 378 s on 16 vCPUs (AMD EPYC).", "one route's r²SCAN+rVV10 relaxations and elastic bands in our DFT code, with starts and steps from PET-MAD (94 atoms): 1,245 s on 8 vCPUs (AMD EPYC).", "r²SCAN+rVV10 single points in our DFT code, with a search for lower electronic states (94 atoms): 272 s on 16 vCPUs (Intel Xeon).", "HSE06 single points in our DFT code, with a search for lower electronic states (94 atoms): 215 s on one H100."]}